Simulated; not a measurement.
{"formula": "Mg8RhBi2", "space_group": "C2/m", "property": "plasma frequency and Fermi velocity", "method": {"name": "r²SCAN", "program": "The DFT code and BoltzTraP2 26.3.1", "known_error": "In our tests on 28 metals, its plasma frequencies missed the measured ones by 13% in the median and were mostly too high, most of all in the magnets Fe and FeSn, at 1.7 and 2.6 times the measured."}, "notes": ["BoltzTraP2 interpolated the bands from 642 irreducible k-points. The sums over the Fermi surface are at 300 K, without spin–orbit coupling. The plasma frequency is Drude's, unscreened. All electrons are taken to have one mean free path λ, which isn't calculated. Correlations that make electrons heavier are left out."], "values": {"plasma_frequency_eV": 3.7, "rms_fermi_velocity_1e5_m_per_s": 6.57, "resistivity_times_mean_free_path_1e-16_ohm_m2": 24.9, "lowest_plasma_frequency_eV": 2.06, "highest_plasma_frequency_eV": 4.41, "resistivity_times_mean_free_path_along_best_axis_1e-16_ohm_m2": 18.4, "resistivity_times_mean_free_path_along_worst_axis_1e-16_ohm_m2": 65.7}, "structure": {"cell": {"a": 15.694, "b": 4.527, "c": 7.945, "beta": 116.17}, "sites": [["Mg", "4i", 0.136, 0, 0.3694], ["Mg", "4i", 0.1584, 0, 0.9148], ["Mg", "4i", 0.381, 0, 0.8869], ["Mg", "4i", 0.4935, 0, 0.2805], ["Rh", "2a", 0, 0, 0], ["Bi", "4i", 0.3251, 0, 0.3481]], "relaxed_in": "r²SCAN", "starting_structure": "a calculated one from the Alexandria database"}, "ground_state": {"method": "r²SCAN", "program": "dft", "energy_above_hull_meV_per_atom": 111, "magnetic_order": "none"}, "notes_on_the_results": {"notes": ["The plasma frequency is 4.41 eV at 6° from the normal to the ab plane, 4.17 along b and 2.06 at 6° from a, with a root mean square of 3.70. On their own k-mesh, these sums have 0.28 states per eV and atom at the Fermi level.", "The resistivity times λ is 18.4 × 10⁻¹⁶ Ω m² at 5° from the normal to the ab plane, 19.7 along b and 65.7 at 5° from a, with a harmonic mean of 24.9."]}, "run_times": {"this_property": ["r²SCAN single point with band energies, 5 runs (11 atoms, 200 k-points): from 9 s to 37 s (both of those: bands at 320 k-points) on 16 vCPUs, summing to 91 s.", "BoltzTraP2, band interpolation and Boltzmann transport, 3 runs (11 atoms, 4 bands): from 3 s (86 irreducible k-points) to 4 s (642 irreducible k-points) on 4 vCPUs (AMD EPYC), summing to 11 s.", "Together these used 25 vCPU-minutes."]}}